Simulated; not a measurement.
{"formula": "Cu2HgGeTe2Se2", "space_group": "Fmm2", "property": "band gap", "method": {"name": "HSE06, without phonons or spin–orbit coupling, but for the values that name the coupling", "program": "dft", "known_error": "In our tests on 80 compounds of Cu or Ag, HSE06 missed the measured gap by 0.35 eV on average, and was usually too narrow."}, "notes": ["The change that spin–orbit coupling makes to the gap is from HSE06 made self-consistent with it.", "Coordinates of k are in the reciprocal axes of the conventional cell.", "The remaining notes are on the crystal's structure and ground state.", "r²SCAN+rVV10 puts Cu's and Ag's filled d levels too high, so such a compound's gap is typically 0.6 to 1.1 eV too narrow, and can close."], "caution": "Some of these results are doubtful; see the notes after them.", "values": {"band_gap_eV": 0.25, "gap_type": "indirect", "valence_top_at": "Γ", "conduction_bottom_at": "zone-boundary point k = (0, 1, 0)", "least_direct_gap_eV": 0.34, "least_direct_gap_at": "Γ", "band_gap_with_spin_orbit_eV": 0.12, "least_direct_gap_with_spin_orbit_eV": 0.21}, "structure": {"cell": {"a": 8.471, "b": 8.433, "c": 11.419}, "sites": [["Cu", "8b", 0.25, 0.25, 0], ["Hg", "4a", 0, 0, 0.233], ["Ge", "4a", 0, 0, 0.7293], ["Te", "8d", 0.2344, 0, 0.8764], ["Se", "8c", 0, 0.2294, 0.6009]], "relaxed_in": "r²SCAN+rVV10", "starting_structure": "a calculated one from the Open Quantum Materials Database"}, "ground_state": {"method": "r²SCAN+rVV10", "program": "dft", "energy_above_hull_meV_per_atom": 29, "band_gap_eV": 0.0, "band_gap_with_spin_orbit_eV": 0.0, "magnetic_order": "none"}, "notes_on_the_results": {"notes": ["In so narrow a gap the coupling may have inverted the bands, which this calculation doesn't check."]}, "run_times": {"this_property": ["HSE06 single point with band energies, 3 runs (8 atoms, 75 k-points): from 57 s to 63 s (both of those: bands at 4 k-points) on 16 vCPUs (AMD EPYC), summing to 3.0 min.", "HSE06 single point (8 atoms, 75 k-points): 66 s on 16 vCPUs (AMD EPYC).", "HSE06+SOC single point with band energies, 5 runs (8 atoms, 75 k-points): from 4.0 min (bands at 2 k-points) to 6.0 min (bands at 15 k-points) on 32 vCPUs (AMD EPYC), summing to 24 min.", "Together these used 14 vCPU-hours."]}}